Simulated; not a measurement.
{"material": "amorphous Co₆₉Nb₁₇Si₁₄", "nominal_atomic_percent": {"Co": 69.0, "Nb": 17.0, "Si": 14.0}, "how_its_cells_were_made": "The learned potential PET-OMat-S 1.0 cooled 4 melts of about 100 atoms (starting temperature 2000 to 2300 K) at 23 to 25 K/ps, with its pressure corrected to DFT's, to 45% of their starting temperature, and then to 300 K in a few ps. VASP, in r²SCAN at one k-point, with collinear spin from a ferromagnetic start, then relaxed each glass's atoms and volume at 0 K. So fast a quench leaves more disorder than a real glass has, and the composition may really crystallise or unmix.", "cell": "Number 1 of 4. One cell's values scatter about the glass's.", "atoms_in_the_cell": {"Co": 69, "Nb": 17, "Si": 14}, "structure": {"method": "A learned potential's quench, relaxed in r²SCAN by VASP.", "cubic_cell_side_angstrom": 10.635, "positions_angstrom": {"Co": [[5.65, 7.16, 1.05], [7.07, 6.87, 7.93], [9.12, 8.05, 8.59], [0.26, 10.02, 3.32], [8.15, 10.4, 8.7], [4.39, 0.39, 3.3], [3.0, 6.3, 7.39], [5.12, 3.65, 9.32], [5.79, 1.25, 9.24], [2.91, 4.23, 6.09], [4.04, 10.34, 8.55], [2.89, 4.25, 8.68], [1.27, 3.65, 2.24], [6.33, 2.57, 7.02], [6.23, 5.7, 9.87], [2.04, 7.92, 0.31], [0.21, 8.16, 4.7], [8.64, 5.97, 9.77], [8.28, 7.25, 3.97], [7.46, 9.03, 6.75], [5.73, 7.56, 3.6], [4.22, 8.71, 10.62], [1.81, 0.26, 7.78], [0.92, 3.96, 4.62], [7.56, 3.86, 10.5], [5.23, 1.42, 5.21], [7.34, 7.92, 10.23], [4.46, 0.34, 0.55], [9.87, 2.63, 1.15], [1.19, 1.23, 1.09], [4.34, 6.09, 5.08], [1.25, 7.8, 2.57], [1.26, 3.38, 10.48], [3.7, 10.5, 5.92], [5.37, 4.6, 1.16], [0.86, 1.63, 3.35], [0.59, 7.28, 7.13], [4.95, 3.69, 5.23], [3.38, 4.46, 3.19], [1.2, 2.02, 6.05], [3.51, 8.63, 4.22], [7.36, 8.89, 2.18], [7.4, 4.43, 8.2], [5.21, 2.68, 2.94], [9.93, 1.44, 7.52], [3.69, 6.14, 10.29], [0.89, 4.68, 7.11], [8.79, 9.59, 4.52], [5.11, 5.14, 7.32], [8.33, 4.74, 4.12], [3.05, 1.84, 9.81], [6.77, 6.75, 5.63], [0.41, 9.56, 0.98], [10.21, 7.29, 0.47], [7.99, 1.43, 0.11], [1.58, 5.72, 1.13], [5.85, 0.18, 7.07], [9.8, 1.13, 4.93], [6.06, 9.18, 8.76], [6.49, 0.74, 2.16], [8.93, 9.48, 0.12], [1.52, 10.55, 5.1], [9.99, 4.86, 0.72], [0.48, 8.95, 9.25], [10.13, 5.8, 5.43], [3.24, 2.12, 1.72], [9.37, 5.75, 7.63], [7.63, 3.2, 2.08], [2.67, 8.28, 8.6]], "Nb": [[8.96, 0.5, 2.32], [3.91, 2.15, 7.36], [9.36, 3.42, 6.24], [2.53, 10.05, 2.28], [10.38, 5.8, 2.98], [1.93, 6.32, 4.93], [10.27, 9.77, 6.85], [10.4, 0.82, 9.81], [6.33, 9.84, 4.47], [0.97, 6.16, 9.31], [3.04, 2.19, 4.36], [7.31, 2.24, 4.37], [9.78, 3.7, 9.18], [3.58, 6.83, 2.28], [7.86, 6.19, 1.61], [4.92, 8.21, 6.48], [6.04, 5.08, 3.46]], "Si": [[7.9, 2.09, 8.53], [2.19, 8.71, 6.34], [5.1, 9.23, 2.12], [5.75, 2.36, 0.67], [9.55, 8.39, 2.43], [2.29, 10.24, 10.14], [8.04, 0.63, 6.34], [6.68, 10.15, 0.2], [6.97, 4.51, 5.95], [9.02, 7.58, 6.16], [3.24, 4.15, 0.59], [1.33, 2.55, 8.26], [4.86, 7.25, 8.82], [9.67, 3.04, 3.45]]}}, "density": {"method": "The volume that VASP's r²SCAN gave after the learned potential's quench.", "known_error": "Against 31 measured amorphous metals it was 3% high on average, and its root-mean-square error in a change was 9%.", "g_per_cm3": 8.34}}